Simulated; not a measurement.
{"formula": "C34H22F4", "space_group": "P-1", "property": "orbital make-up of the electronic states", "method": {"name": "r²SCAN+rVV10, with Löwdin's projections of the states", "program": "our DFT code", "known_error": "In our tests on 61 crystals, our DFT code and VASP agreed within 0.05 eV on a centre and 1 point on a share nine times in ten, but another choice of orbitals often changes a share by 10 to 60% of itself, and typically moves a centre by 0.1 eV, or by 0.3 for an early metal's d and 0.7 for a metal's p."}, "notes": ["Our DFT code projects the states on free atoms' orbitals, made orthogonal by Löwdin's method, and our own script averages over energy, so counts and shares are approximate.", "A shell's centre is the mean energy of the middle 80% of its filled states, over all its element's atoms, and its marks are the means around their 10% and 90% points. Its count includes its share of the bonds, so a formally empty shell has one too.", "Energies are from the valence-band top, and states are counted down to −12 eV. A shell may have gaps between its marks, so its centre is a mean and needn't be a level. Weight in a distant band can pull a mark far out, and the centre too.", "The shares of the highest filled and the lowest empty state are means over any states that are degenerate with them. Those within 0.3 eV can differ, since a flatter band nearby can outweigh that state.", "The rest of the states lies in shells that aren't named, such as most elements' outer s, or in no orbital, as between the atoms.", "The remaining notes are on the crystal's structure and ground state.", "In a crystal of molecules, the gap in r²SCAN+rVV10 was typically 35 to 45% narrower than by G₀W₀ in our tests."], "caution": "Some of these results are doubtful; see the notes after them.", "values": {"filled_shells": {"C 2p": {"electrons_per_atom": 2.7, "centre_eV": -5.25, "lower_mark_eV": -9.7, "upper_mark_eV": -1.5}, "H 1s": {"electrons_per_atom": 0.7, "centre_eV": -6.29, "lower_mark_eV": -9.9, "upper_mark_eV": -3.5}, "F 2p": {"electrons_per_atom": 5.2, "centre_eV": -6.83, "lower_mark_eV": -10.1, "upper_mark_eV": -4.1}}, "shares_within_0.3_eV_of_the_valence_band_top_percent": {"C 2p": 98, "H 1s": 1, "the rest": 1}, "shares_within_0.3_eV_of_the_conduction_band_bottom_percent": {"C 2p": 94, "H 1s": 1, "the rest": 4}, "shares_of_the_highest_filled_state_percent": {"C 2p": 98, "H 1s": 1, "the rest": 1}, "shares_of_the_lowest_empty_state_percent": {"C 2p": 94, "H 1s": 2, "the rest": 4}}, "structure": {"cell": {"a": 7.927, "b": 8.148, "c": 10.697, "alpha": 67.91, "beta": 90.13, "gamma": 68.83}, "sites": [["C", "2i", 0.0025, 0.3072, 0.4709], ["C", "2i", 0.0531, 0.9314, 0.3363], ["C", "2i", 0.1178, 0.7489, 0.4437], ["C", "2i", 0.129, 0.9492, 0.6834], ["C", "2i", 0.1322, 0.2328, 0.998], ["C", "2i", 0.1837, 0.1814, 0.4974], ["C", "2i", 0.225, 0.2914, 0.0721], ["C", "2i", 0.2054, 0.189, 0.8908], ["C", "2i", 0.2536, 0.0007, 0.6036], ["C", "2i", 0.3083, 0.6561, 0.2261], ["C", "2i", 0.3128, 0.6195, 0.4698], ["C", "2i", 0.3685, 0.7059, 0.1053], ["C", "2i", 0.3888, 0.3078, 0.0379], ["C", "2i", 0.3674, 0.2082, 0.8553], ["C", "2i", 0.4063, 0.5871, 0.3636], ["C", "2i", 0.4077, 0.5326, 0.6023], ["C", "2i", 0.4602, 0.2715, 0.9269], ["H", "2i", 0.0048, 0.2191, 0.0247], ["H", "2i", 0.0436, 0.5529, 0.6138], ["H", "2i", 0.1438, 0.9809, 0.2705], ["H", "2i", 0.1369, 0.1371, 0.8357], ["H", "2i", 0.1697, 0.325, 0.1563], ["H", "2i", 0.1702, 0.6589, 0.223], ["H", "2i", 0.2787, 0.7314, 0.0172], ["H", "2i", 0.3362, 0.5648, 0.6816], ["H", "2i", 0.3958, 0.9044, 0.621], ["H", "2i", 0.4245, 0.1706, 0.7732], ["H", "2i", 0.4619, 0.3524, 0.0962], ["F", "2i", 0.1889, 0.7719, 0.7862], ["F", "2i", 0.299, 0.2365, 0.4147]], "relaxed_in": "r²SCAN+rVV10", "starting_structure": "a measured one from the Crystallography Open Database"}, "ground_state": {"method": "r²SCAN+rVV10", "program": "our DFT code", "energy_above_hull_meV_per_atom": 216, "magnetic_order": "none"}, "notes_on_the_results": {"notes": ["What a shell has below the lowest energy that is counted, as in the 2s bands of N, O and F, is left out, so its count can be short. That limit may run through a band here, so the marks and centres of F 2p may depend on it.", "The remaining notes are on the crystal's structure and ground state.", "Its volume ends 7% smaller and its cell's b ends 7% shorter than in the measured structure from which it began. The calculation leaves out thermal and zero-point expansion."]}, "run_times": {"this_property": ["Our DFT code, r²SCAN+rVV10 single point with density of states (60 atoms, 48 k-points, 384-point k-mesh for the density of states): 3.1 min on 16 vCPUs (AMD EPYC)."]}}